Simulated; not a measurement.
{"formula": "SrMgPtAg", "space_group": "R3m", "property": "Bader charges", "method": {"name": "r²SCAN, with Bader's analysis of the density", "program": "our DFT code", "known_error": "In our tests on over 100 crystals, our DFT code's and VASP's mean charges of an element differed by 0.01 e in the median, and by about 0.3 e at most, in perchlorates, where our DFT code's match a calculation with all the electrons."}, "notes": ["A Bader charge is not an oxidation state: in a salt it's usually smaller, and in an alloy it also counts how the atoms share the space.", "Our own script averages the atoms' charges, and gives any maximum of the density on a bond between two like atoms of a non-metal or metalloid to those atoms.", "Electrons between the atoms, as in an electride, count as an atom's unless the density has a maximum there.", "The values leave out spin–orbit coupling."], "structure": {"cell": {"a": 4.597, "c": 15.813}, "sites": [["Sr", "3a", 0, 0, 0], ["Mg", "3a", 0, 0, 0.4865], ["Pt", "3a", 0, 0, 0.7989], ["Ag", "3a", 0, 0, 0.2029]], "relaxed_in": "r²SCAN", "starting_structure": "a calculated one from the Alexandria database"}, "values": {"mean_charges_e": {"Sr": 1.39, "Mg": 1.49, "Pt": -2.0, "Ag": -0.87}, "mean_basin_volumes_Å3": {"Sr": 20.7, "Mg": 7.7, "Pt": 37.7, "Ag": 30.4}}, "ground_state": {"method": "r²SCAN", "program": "our DFT code", "energy_above_hull_meV_per_atom": 72, "magnetic_order": "none"}, "run_times": {"this_property": ["Our DFT code, r²SCAN single point with Bader charges (4 atoms, 2,560 k-points): 41 s on 4 vCPUs (Intel Xeon)."]}}